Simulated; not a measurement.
{"formula": "SrZnO2", "space_group": "Pnma", "property": "Seebeck coefficient against doping and temperature", "of": {"carriers": "electrons"}, "method": {"name": "Boltzmann equation at a constant relaxation time, on r²SCAN's bands with spin–orbit coupling", "program": "The DFT code and BoltzTraP2 26.3.1", "known_error": "In our only tests with gaps over 1 eV in r²SCAN, on three oxides and TiCoSb, whose gaps reach 2.2 eV, it fell short of all 14 measured coefficients, typically by a third. Our checks add no k-points between the lines that a note describes, so a value can occasionally be off by several times what they show, above all where many bands cross near an edge, as in a supercell."}, "notes": ["Each mass is that of one parabolic band with as many electrons and the same conductivity or Seebeck coefficient.", "The values without an axis are for grains of all orientations side by side.", "While one sign of carrier conducts, the coefficient depends on how the relaxation time changes with energy, and not on its length. The second set of values has scattering in proportion to the density of states, which in doped crystals missed measurements by more, nearly always falling short, and sometimes had the wrong sign.", "The highest power factor is sought among the dopings of 10¹⁷ to 10²¹ per cm³ that give the coefficient the carriers' own sign, and leave the Fermi level within 0.5 eV of the gap.", "Doping only moves the Fermi level in the static crystal's bands, which is crude at 10²¹ per cm³. Phonon drag and polarons are left out, and whether the crystal can be so doped or so heated isn't calculated.", "The remaining notes are on the crystal's structure and ground state.", "The gap in r²SCAN is typically 20 to 30% too narrow, by our tests."], "caution": "Some of these results are doubtful; see the notes after them.", "structure": {"cell": {"a": 5.818, "b": 3.337, "c": 11.331}, "sites": [["Sr", "4c", 0.1924, 0.25, 0.1311], ["Zn", "4c", 0.2935, 0.25, 0.8689], ["O", "4c", 0.049, 0.25, 0.7418], ["O", "4c", 0.2619, 0.25, 0.4585]], "relaxed_in": "r²SCAN", "starting_structure": "a measured one from the Crystallography Open Database"}, "values": {"net_doping_per_cm3": [1e+18, 1e+19, 1e+20, 1e+21], "seebeck_coefficient_microvolt_per_K": {"300 K": [-356, -171, -49, null], "600 K": [-447, -253, -94, null], "900 K": [-501, -306, -132, null]}, "seebeck_coefficient_with_scattering_by_density_of_states_microvolt_per_K": {"300 K": [-310, -131, -28, null], "600 K": [-397, -206, -58, null], "900 K": [-449, -254, -87, null]}, "seebeck_coefficient_by_axis_microvolt_per_K": {"a": {"300 K": [-356, -171, -49, null], "600 K": [-447, -254, -94, null], "900 K": [-501, -306, -132, null]}, "b": {"300 K": [-356, -171, -49, null], "600 K": [-447, -253, -94, null], "900 K": [-501, -305, -131, null]}, "c": {"300 K": [-356, -170, -49, null], "600 K": [-446, -253, -94, null], "900 K": [-501, -306, -132, null]}}, "conductivity_over_relaxation_time_1e18_per_ohm_m_s": {"300 K": [0.081, 0.79, 7.2, null], "600 K": [0.077, 0.77, 7.1, null], "900 K": [0.074, 0.74, 6.9, null]}, "conductivity_over_relaxation_time_by_axis_1e18_per_ohm_m_s": {"a": {"300 K": [0.079, 0.78, 7.1, null], "600 K": [0.076, 0.75, 7.0, null], "900 K": [0.073, 0.72, 6.8, null]}, "b": {"300 K": [0.091, 0.9, 8.2, null], "600 K": [0.087, 0.86, 8.0, null], "900 K": [0.084, 0.83, 7.8, null]}, "c": {"300 K": [0.072, 0.71, 6.4, null], "600 K": [0.069, 0.68, 6.3, null], "900 K": [0.066, 0.66, 6.2, null]}}, "fermi_level_above_the_conduction_band_bottom_eV": {"300 K": [-0.04, 0.03, 0.21, null], "600 K": [-0.14, -0.01, 0.2, null], "900 K": [-0.26, -0.07, 0.18, null]}, "conductivity_mass_in_electron_masses": {"300 K": [0.35, 0.35, 0.39, null], "600 K": [0.36, 0.37, 0.4, null], "900 K": [0.38, 0.38, 0.41, null]}, "seebeck_mass_in_electron_masses": {"300 K": [0.34, 0.34, 0.36, null], "600 K": [0.35, 0.35, 0.36, null], "900 K": [0.35, 0.36, 0.37, null]}, "highest_power_factor_over_relaxation_time_1e10_W_per_m_K2_s": {"300 K": 2.4, "600 K": 6.6, "900 K": 12}, "doping_at_that_power_factor_per_cm3": {"300 K": 2e+19, "600 K": 5e+19, "900 K": 1e+20}, "seebeck_coefficient_at_that_power_factor_microvolt_per_K": {"300 K": -134, "600 K": -134, "900 K": -134}, "gap_of_these_bands_eV": 2.78}, "ground_state": {"method": "r²SCAN", "program": "dft", "energy_above_hull_meV_per_atom": 0, "magnetic_order": "none"}, "notes_on_the_results": {"notes": ["The bands have a gap of 2.78 eV, against a gap of 2.78 eV without spin–orbit coupling.", "Within 0.3 eV of their bottom, the conduction bands have minima at Γ (one valley).", "The sums count the calculated bands' states within 1.2 eV of the band edges, with BoltzTraP2's limit on the Fermi function's argument (fd._FD_XMAX) set to 60. For the second set, our script finds the mean squared velocity at each energy in bins of 0.005 meV, on up to eight randomly shifted k-meshes.", "BoltzTraP2 interpolated the bands from 815 k-points that symmetry leaves distinct, and misses further points near the edges by about 1 meV. The crystal's lattice planes lie up to 11.3 Å apart, so each k-point near a band edge was put on a line of 16 across the zone, at right angles to those planes. As a check, the sums were repeated with lines of half as many, and with a Fourier series that is smoother from one line to the next, each time with other random shifts. That changes the given tables of Seebeck coefficients and conductivities by 2% or less, with a coefficient's size taken as at least 86 μV/K and at most 500.", "A null Seebeck coefficient at one doping is where the Fermi level would lie over 0.5 eV beyond the gap, which wasn't calculated.", "The remaining notes are on the crystal's structure and ground state.", "Learned potentials relaxed some other structures of this formula and put them higher, and DFT didn't calculate them, so one may still be lower."]}, "run_times": {"this_property": ["r²SCAN+SOC single point with band energies, 6 runs (16 atoms, 40 k-points): from 45 s (bands at 45 k-points) to 12 min (bands at 202 k-points) on 16 vCPUs, summing to 33 min.", "BoltzTraP2, band interpolation and Boltzmann transport, 3 runs (16 atoms, 15 bands): from 28 s (439 irreducible k-points) to 44 s (815 irreducible k-points) on 4 vCPUs (Intel Xeon), summing to 1.9 min.", "BoltzTraP2, band interpolation and search for valleys (16 atoms, 15 bands, 215 irreducible k-points): 2 s on 4 vCPUs (Intel Xeon).", "Together these used 8.9 vCPU-hours."]}}